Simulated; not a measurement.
{"formula": "ZrTi4N6", "space_group": "Cmcm", "property": "electric field gradients and quadrupole couplings", "method": {"name": "r²SCAN", "program": "dft", "known_error": "In our tests on 74 crystals, 83 quadrupole couplings of various elements lay typically 10% from the measured ones, and within 25% four times in five, though small ones can be far off."}, "notes": ["The gradients are for atoms at rest. Vzz is the tensor's principal value of largest size. A coupling is the size of eQVzz/h, for the isotope's tabulated quadrupole moment Q (Stone, IAEA, INDC(NDS)-0833, 2021). A site's number counts its element's sites in the structure's order."], "caution": "Some of these results are doubtful; see the notes after them.", "values": {"sites": {"Zr": {"Vzz_1e21_V_per_m2": 14.4, "asymmetry": 0.84, "isotope": "91Zr", "quadrupole_coupling_size_MHz": 61.4, "highest_NQR_line_MHz": 16.7}, "Ti1": {"Vzz_1e21_V_per_m2": 1.99, "asymmetry": 0.16, "isotope": "49Ti", "quadrupole_coupling_size_MHz": 11.9, "highest_NQR_line_MHz": 2.53}, "Ti2": {"Vzz_1e21_V_per_m2": 0.85, "asymmetry": 0.41, "isotope": "49Ti", "quadrupole_coupling_size_MHz": 5.07, "highest_NQR_line_MHz": 1.07}, "N1": {"Vzz_1e21_V_per_m2": 0.98, "asymmetry": 0.19, "Vzz_axis": "at 82° to its shortest bond (to Ti)", "isotope": "14N", "quadrupole_coupling_size_MHz": 0.485, "highest_NQR_line_MHz": 0.388}, "N2": {"Vzz_1e21_V_per_m2": -1.04, "asymmetry": 0.39, "Vzz_axis": "along c", "isotope": "14N", "quadrupole_coupling_size_MHz": 0.514, "highest_NQR_line_MHz": 0.436}, "N3": {"Vzz_1e21_V_per_m2": 1.45, "asymmetry": 0.13, "Vzz_axis": "towards a neighbouring Ti", "isotope": "14N", "quadrupole_coupling_size_MHz": 0.715, "highest_NQR_line_MHz": 0.559}, "N4": {"Vzz_1e21_V_per_m2": -1.69, "asymmetry": 0.03, "Vzz_axis": "towards a neighbouring Ti", "isotope": "14N", "quadrupole_coupling_size_MHz": 0.836, "highest_NQR_line_MHz": 0.633}}}, "structure": {"cell": {"a": 2.974, "b": 9.845, "c": 15.167}, "sites": [["Zr", "4c", 0, 0.1503, 0.25], ["Ti", "8f", 0, 0.1025, 0.6331], ["Ti", "8f", 0, 0.3655, 0.5462], ["N", "4a", 0, 0, 0], ["N", "4c", 0, 0.8118, 0.25], ["N", "8f", 0, 0.2689, 0.0852], ["N", "8f", 0, 0.46, 0.6626]], "relaxed_in": "r²SCAN", "starting_structure": "a calculated one from the Alexandria database"}, "ground_state": {"method": "r²SCAN", "program": "dft", "energy_above_hull_meV_per_atom": 0, "magnetic_order": "none"}, "notes_on_the_results": {"notes": ["By Löwdin's projections, N2's p orbital along the axis of Vzz holds 1.43 electrons, and the two across it 1.39 each on average; N3's p orbital along the axis of Vzz holds 1.41 electrons, and the two across it 1.44 each on average; N4's p orbital along the axis of Vzz holds 1.45 electrons, and the two across it 1.40 each on average. These counts move charge from anions to cations, so they compare only between sites with like neighbours, and to about 0.03 electron. In our tests an imbalance of under 0.2 electron followed the gradient poorly.", "At Zr, Ti1 and Ti2, a coarser mesh of k-points may change the gradient by up to a quarter, or by 0.04 × 10²¹ V/m² where it is small.", "Where the asymmetry is near 1, Vzz's sign and axis say little."]}, "run_times": {"this_property": ["r²SCAN single point with electric field gradients, 2 runs (22 atoms): 12 s (480 k-points) and 26 s (900 k-points) on 16 vCPUs (AMD EPYC).", "r²SCAN single point (22 atoms, 480 k-points): 15 s on 16 vCPUs (AMD EPYC).", "Together these used 14 vCPU-minutes."]}}